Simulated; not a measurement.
{"material": "amorphous Ge₂₆Se₄₃Te₃₁", "nominal_atomic_percent": {"Ge": 26.0, "Se": 43.0, "Te": 31.0}, "how_its_cells_were_made": "A learned potential (a NEP) cooled 6 melts of about 100 atoms (starting temperature 1200 K) at 0.7 K/ps, under 0.3 GPa, and another, PET-MAD, annealed them. VASP, in r²SCAN+rVV10 without spin, then relaxed each glass's atoms and volume at 0 K. The melts were cooled under a load, which was chosen to bring six trial glasses near their measured densities. So fast a quench leaves more disorder than a real glass has, and the composition may really crystallise or unmix.", "cell": "Number 2 of 6. One cell's values scatter about the glass's.", "atoms_in_the_cell": {"Ge": 26, "Se": 43, "Te": 31}, "structure": {"method": "A learned potential's quench, last relaxed in r²SCAN+rVV10 by our DFT code.", "cubic_cell_side_angstrom": 14.804, "positions_angstrom": {"Ge": [[6.67, 3.2, 9.59], [9.59, 0.9, 9.51], [9.62, 10.86, 1.98], [11.95, 9.27, 11.04], [3.28, 12.53, 14.0], [5.53, 10.18, 8.32], [0.56, 14.7, 0.31], [9.7, 3.12, 3.49], [3.79, 12.89, 6.81], [9.4, 14.17, 1.25], [0.76, 2.73, 2.31], [7.09, 4.89, 1.38], [12.33, 1.49, 1.64], [0.14, 0.54, 12.79], [8.38, 11.19, 9.97], [6.1, 4.43, 13.25], [5.86, 10.84, 12.16], [2.0, 10.35, 4.72], [10.96, 3.38, 7.32], [11.06, 8.67, 14.25], [12.24, 11.95, 8.68], [8.52, 5.38, 7.13], [12.74, 1.45, 10.95], [13.82, 10.76, 5.52], [2.31, 2.06, 5.3], [6.5, 12.05, 0.82]], "Se": [[6.85, 12.74, 11.24], [13.48, 14.21, 1.69], [6.89, 10.2, 14.19], [3.48, 10.7, 12.5], [1.15, 6.67, 11.18], [11.87, 2.28, 3.86], [10.6, 2.42, 11.07], [10.21, 12.25, 0.13], [0.95, 10.26, 6.86], [3.86, 14.6, 13.02], [2.29, 1.34, 1.1], [6.5, 6.46, 14.49], [6.45, 2.9, 0.24], [8.1, 7.71, 6.96], [3.88, 11.79, 8.91], [1.03, 12.39, 14.73], [14.39, 11.94, 9.65], [9.88, 1.29, 7.19], [13.35, 0.79, 8.75], [2.04, 1.36, 7.54], [10.19, 4.73, 5.42], [8.0, 1.6, 3.71], [4.1, 11.43, 4.93], [10.85, 11.54, 3.82], [12.57, 12.64, 6.44], [12.89, 14.28, 12.23], [6.76, 3.77, 7.25], [4.35, 8.62, 6.96], [4.23, 12.38, 1.36], [14.35, 2.78, 12.08], [2.48, 8.2, 3.8], [7.16, 14.3, 0.45], [10.37, 1.34, 0.31], [10.07, 9.81, 12.39], [7.24, 0.91, 9.92], [0.22, 11.48, 3.58], [7.36, 11.14, 2.81], [11.42, 9.73, 8.77], [10.11, 5.0, 8.85], [9.49, 8.6, 1.23], [5.93, 5.34, 3.41], [13.74, 3.2, 0.82], [0.22, 1.54, 4.26]], "Te": [[9.66, 5.02, 1.73], [13.98, 10.71, 11.89], [11.31, 6.17, 13.53], [13.91, 7.65, 1.76], [0.07, 7.17, 8.28], [12.29, 8.65, 5.11], [7.6, 11.37, 7.36], [2.3, 4.79, 2.74], [9.5, 14.06, 3.86], [3.17, 9.01, 1.4], [13.54, 2.94, 7.39], [3.79, 3.45, 12.53], [12.45, 6.74, 11.05], [5.53, 14.78, 6.33], [7.79, 4.78, 11.31], [6.46, 8.89, 10.48], [0.36, 4.75, 9.63], [0.11, 6.43, 14.32], [6.39, 7.86, 3.22], [2.89, 6.77, 14.7], [4.43, 6.5, 8.43], [10.31, 13.22, 10.13], [14.13, 6.64, 5.63], [4.15, 0.67, 4.08], [3.67, 7.36, 10.91], [1.34, 13.77, 6.98], [8.79, 7.97, 4.52], [2.05, 14.44, 11.24], [13.17, 9.89, 0.36], [4.07, 3.39, 9.82], [2.39, 4.65, 5.5]]}}, "density": {"method": "The volume that VASP's r²SCAN+rVV10 gave after the learned potential's quench.", "known_error": "It was about 4% under the measured density in 32 chalcogenide glasses and films.", "g_per_cm3": 4.73}, "thermal_conductivity": {"method": "Calculated by the harmonic theory of Allen and Feldman, in r²SCAN+rVV10 without spin, by our plane-wave PAW DFT code. That relaxed the cell's atoms again at its volume, to 0.003 eV/Å, and found its force constants by perturbation theory, at 300 eV and Γ. They were interpolated to 4×4×4 wavevectors, with the long-ranged forces of the Born charges. A mode's diffusivity sums its couplings to the others by the heat flux, and we gave that sum's delta function a Gaussian's standard deviation of 0.34 meV, which is four spacings of the lower half of the modes. The modes have Bose–Einstein statistics, and the structure is frozen at every temperature. Anharmonicity, the long free paths of sound waves, any electrons' heat and a film's interfaces are left out.", "known_error": "It usually reads low, and it failed its check on changes. For about 35 chalcogenide glasses and films at room temperature, it gave a median of about 0.75 of the measured value, and 0.6 to 1.15 for eight in ten. Most bulk selenides read about 0.7, as did Ge₂Sb₂Te₅, the best-measured film, while one laboratory's films and two Te-rich glasses mostly read high. It followed the changes among bulk Ge–Ga–Se glasses, but among like tellurides it did worse than assuming none. Other temperatures are unchecked, and many such glasses soften or crystallise below 600 K.", "at_300_k_w_per_m_k": 0.127, "along_x_y_and_z_at_300_k_w_per_m_k": [0.128, 0.119, 0.134], "by_temperature_w_per_m_k": {"100 K": 0.116, "150 K": 0.122, "200 K": 0.125, "250 K": 0.126, "300 K": 0.127, "400 K": 0.128, "500 K": 0.128, "600 K": 0.128}}, "dielectric_response": {"method": "Perturbation theory in r²SCAN+rVV10 by our DFT code, on one shifted k-point, with the ions' part from the harmonic modes at Γ. One soft mode can dominate that part in a cell.", "known_error": "These weren't checked against measurements, and defect levels in a quenched cell's gap can inflate them. In 99 chalcogenide cells the electronic constant was a median 6% above that of a method in VASP, and the static one 9%. In this cell, the program warned that the k-points may be too few for this response.", "electronic_dielectric_constant": 8.71, "static_dielectric_constant": 12.8, "mean_born_charges_e": {"Ge": 2.35, "Se": -1.37, "Te": -0.07}}, "run_times": ["r²SCAN+rVV10 relaxation, perturbation theory with a field and Allen–Feldman sums in our DFT code (100 atoms): 1,256 s on 16 vCPUs (AMD EPYC)."]}